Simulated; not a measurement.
{"formula": "La2Ce2H9", "space_group": "I4/mmm", "property": "electric field gradients and quadrupole couplings", "method": {"name": "r²SCAN", "program": "dft", "known_error": "In our tests on 74 crystals, none a known magnet or with a U, 83 quadrupole couplings lay typically 10% from the measured ones, but small ones can be far off, and in four salts with nearly degenerate d orbitals Fe's Mössbauer splittings were mostly 1.6 to 3 times too large."}, "notes": ["The gradients are for atoms at rest. Vzz is the tensor's principal value of largest size. A coupling is the size of eQVzz/h, for the isotope's tabulated quadrupole moment Q (Stone, IAEA, INDC(NDS)-0833, 2021). A site's number counts its element's sites in the structure's order.", "Spin–orbit coupling is left out, which can move the gradients at and beside Ce. In our tests it moved some heavy elements' by next to nothing, and Bi's in Bi₂Se₃ by over half.", "Our tests had no ²H.", "The remaining notes are on the crystal's structure and ground state.", "r²SCAN leaves the 4f electron of trivalent Ce at the Fermi level, which can make an insulator a metal. A partly filled 4f shell has several states in r²SCAN, and a calculation can end in one that is up to 0.1 eV per atom above the lowest.", "r²SCAN can give a metal moments that are too large, or that the real one lacks, and can choose the wrong order."], "caution": "Some of these results are doubtful; see the notes after them.", "values": {"sites": {"La": {"Vzz_1e21_V_per_m2": 3.14, "asymmetry": 0.01, "Vzz_axis": "at right angles to c", "isotope": "139La", "quadrupole_coupling_size_MHz": 15.7, "highest_NQR_line_MHz": 3.36}, "Ce": {"Vzz_1e21_V_per_m2": null}, "H1": {"Vzz_1e21_V_per_m2": 0.01}, "H2": {"Vzz_1e21_V_per_m2": 0.11, "asymmetry": 0.04, "isotope": "2H", "quadrupole_coupling_size_MHz": 0.0075, "highest_NQR_line_MHz": 0.0057}}}, "structure": {"cell": {"a": 5.577, "c": 11.243}, "sites": [["La", "4c", 0, 0.5, 0], ["Ce", "4e", 0, 0, 0.2451], ["H", "2a", 0, 0, 0], ["H", "16m", 0.2412, 0.2412, 0.3708]], "relaxed_in": "r²SCAN", "starting_structure": "a calculated one from the Open Quantum Materials Database"}, "ground_state": {"method": "r²SCAN", "program": "dft", "energy_above_hull_meV_per_atom": 0, "magnetic_order": "ferromagnetic", "kind_of_order_is_decided_in_this_method": false}, "notes_on_the_results": {"notes": ["In 10²¹ V/m², Vzz comes out as −0.97 (asymmetry 0.07) at Ce. That isn't given as a value, since the f shell may be partly filled, and this calculation can't be relied on for which of its orbitals are filled.", "At La, a coarser mesh of k-points changes the gradient by 19%.", "Among the atoms of La, Vzz lies along 3 different directions.", "At H1 and H2, a coarser mesh of k-points may change the gradient by up to a quarter, or by 0.04 × 10²¹ V/m² where it is small.", "At H1 the asymmetry comes out as 0.54, and 2H's coupling and highest NQR line as 0.0005 and 0.0004 MHz. Only Vzz is given as a value, and it shows only that the gradient is near zero, since in a metal so small a one may be mostly the k-mesh's noise.", "The gradients are those of the magnetic state, whose order, uneven filling of the orbitals or slight distortion can give a site a gradient or an asymmetry that the structure's symmetry forbids. Where it makes a site's atoms differ, the largest is given. Vzz runs from +2.98 to +3.14 at La and from −0.97 to −0.74 at Ce. An NQR line leaves out the hyperfine field of that order, which would split it.", "The remaining notes are on the crystal's structure and ground state.", "The magnetic order is undecided, since the lowest states are too close to rank with confidence."]}, "run_times": {"this_property": ["r²SCAN single point with electric field gradients, 2 runs (26 atoms, spin-polarised): 4.0 min (144 k-points) and 5.0 min (288 k-points) on 16 vCPUs (Intel Xeon)."]}}